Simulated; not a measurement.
{"formula": "Li4MnTaO6", "space_group": "C2", "property": "magnetocrystalline anisotropy and orbital moments", "method": {"name": "r²SCAN with spin–orbit coupling, in the projected form, by second variation", "program": "dft", "known_error": "Our tests hardly cover such a crystal, and so don't give its error. r²SCAN has no unique form for spins that can tilt. On 60 random magnets with small cells, in the DFT code but with older PAW data and coarser k-meshes, the spin–orbit part in its multicollinear form, which we trust less, differed from the projected form's by a median of 21%, and had the other sign for 6. In the projected form, second variation came within 10% of self-consistent runs for 56 of the 58 of those that had both."}, "notes": ["These values belong to the calculated collinear order, which may well not be the real one, and another order would have others.", "With so heavy an element, second variation can be a third off a self-consistent result.", "The anisotropy is for 0 K, and includes the dipolar energy. We haven't tested the orbital moments against measurements.", "An element's sites are numbered as they come in the structure.", "The remaining notes are on the crystal's structure and ground state.", "In our tests on oxides, the gap in r²SCAN with a U missed measured ones by 0.5 eV on average, and was about as often too wide as too narrow.", "r²SCAN+U can choose the wrong magnetic order, or give one to a crystal that really has none."], "caution": "Some of these results are doubtful; see the notes after them.", "values": {"anisotropy_constant_MJ_per_m3": 0.0039, "anisotropy_energy_meV_per_magnetic_atom": 0.0027, "hard_axis": "[1 0 −1]", "direction_is_clear_of_the_known_error": false, "spin_magnetisation_T": 0.42, "orbital_moments_μB": {"spins along [101]": {"Mn": -0.017}, "spins along b": {"Mn": -0.017}}}, "structure": {"cell": {"a": 5.079, "b": 9.017, "c": 5.079, "beta": 108.01}, "sites": [["Li", "2a", 0, 0, 0], ["Li", "2a", 0, 0.3158, 0], ["Li", "2a", 0, 0.6671, 0], ["Li", "2b", 0, 0.1653, 0.5], ["Mn", "2b", 0, 0.8331, 0.5], ["Ta", "2b", 0, 0.5024, 0.5], ["O", "4c", 0.2378, 0.4877, 0.2601], ["O", "4c", 0.2314, 0.6554, 0.7375], ["O", "4c", 0.2438, 0.8395, 0.2802]], "relaxed_in": "r²SCAN+U (U = 1.7 eV on Mn)", "starting_structure": "a calculated one from the Open Quantum Materials Database"}, "ground_state": {"method": "r²SCAN+U", "program": "dft", "energy_above_hull_meV_per_atom": 32, "magnetic_order": "ferromagnetic", "kind_of_order_is_decided_in_this_method": false}, "notes_on_the_results": {"notes": ["These values may be far off, even in sign, since it is an insulator whose Mn has 4 of one spin's d orbitals, and none of the other's, over 80% full.", "Spin–orbit coupling is added to the collinear state by second variation. In r²SCAN the spin moments within atomic spheres are Mn 3.24, O1 0.05, O2 0.06 μB. This calculation leaves out the U, so its moments and gap differ from the ground state's. Without spin–orbit coupling, and on a rough k-mesh, the gap is about 1.0 eV.", "The easiest direction comes out as [101]. Spins along b cost 0.003 meV per magnetic atom more, and along [1 0 −1], the hardest, 0.677. The barrier between the first two is K = 0.004 MJ/m³, to within about 0.002 from the k-points and their smearing. K is less than semilocal functionals usually miss by in an insulator, so which direction is easier isn't settled.", "In meV per magnetic atom, the energy along b less that along [101] is made of +0.0058 from spin–orbit coupling in second variation and −0.0031 from the dipolar fields between the atoms (without a sample's shape). Half the change in each element's spin–orbit energy is Li +0.0000, Mn +0.0154, Ta −0.0102, O +0.0005. That splits what two elements cause together equally between them, and would add up to the first part if second order were exact.", "Orbital moments are means over a site's atoms, projected on orthogonalised (Löwdin) atomic orbitals, in second variation, and positive where parallel to the atom's spin.", "The anisotropy field 2|K|/M would be 0.0231 T and the hardness 0.17, but no field, magnetic hardness or energy product is given as a value, since K's sign isn't settled.", "The dipolar part is summed over the spin density of the run without spin–orbit coupling. It leaves out each atom's field on itself, taking an atom to be all the points that lie nearest to it. With touching spheres as the atoms, it would be −0.0018 meV per magnetic atom, in place of −0.0031.", "In its projected form, r²SCAN sees the spin density only along the direction that is being tested, so a tilt of the spins away from that direction has no exchange field.", "The finest k-mesh has 1,080 points, with a smearing of 0.05 eV. The directions are compared by their free energies at that smearing. The PAW data and the cutoff, of 594 eV, are the defaults of the DFT code.", "The remaining notes are on the crystal's structure and ground state.", "The magnetic order is undecided, since the lowest states are too close to rank with confidence.", "The gap depends on the order: in r²SCAN+U and on the same k-points, another state, with opposed spins and no net moment, has a gap that is 0.23 eV wider."]}, "run_times": {"this_property": ["r²SCAN single point, 2 runs (12 atoms, spin-polarised): 23 s (100 k-points) and 27 s (135 k-points) on 4 vCPUs (Intel Xeon).", "NumPy and SciPy, dipolar sum over the spin density: 7 s on 4 vCPUs (Intel Xeon).", "r²SCAN single point with force-theorem magnetic anisotropy, continued from the converged state (12 atoms, 135 k-points, 1,080-point k-mesh for the non-self-consistent bands, spin-polarised): 6.4 min on 4 vCPUs (Intel Xeon).", "Together these used 29 vCPU-minutes."]}}